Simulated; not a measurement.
{"formula": "CaBi2SnO6", "space_group": "R3", "property": "large polarons", "method": {"name": "r²SCAN, by Fröhlich's model and Feynman's solution of it, from the band masses, the Born charges and the vibrations at Γ", "program": "dft", "known_error": "In our tests on six simple semiconductors and halides, the electrons' coupling lay within 20% of the value that follows from measurements in five (listed by Devreese, arXiv:cond-mat/0004497) and was half of it in CuCl (whose measured phonon we took from memory), and holes, edges of d or f bands and compounds of Pb, Bi or Po weren't tested."}, "notes": ["Spin–orbit coupling is left out. Where an edge is made of the levels of Bi or Sn, other than s levels, it can change that carrier's mass severalfold, and the other values change with the mass.", "Masses are in electron masses, at the polar phonons' energy from each band edge, and α is the Fröhlich coupling. The model leaves out short-range forces, which can trap a carrier whatever its α.", "Here k is in the reciprocal vectors of the cell that is given.", "The remaining notes are on the crystal's structure and ground state.", "With spin–orbit coupling a gap in r²SCAN is usually too narrow, so it needn't be nearer the real one than the gap without."], "caution": "Some of these results are doubtful; see the notes after them.", "structure": {"cell": {"a": 5.89, "c": 14.804}, "sites": [["Ca", "3a", 0, 0, 0], ["Bi", "3a", 0, 0, 0.2175], ["Bi", "3a", 0, 0, 0.717], ["Sn", "3a", 0, 0, 0.5082], ["O", "9b", 0.0111, 0.4187, 0.7793], ["O", "9b", 0.033, 0.7551, 0.6069]], "relaxed_in": "r²SCAN", "starting_structure": "a calculated one from the Alexandria database"}, "values": {"electron_frohlich_coupling": 2.79, "electron_polaron_binding_meV": 154, "electron_polaron_mass_m_e": 1.8, "hole_frohlich_coupling": 9.28, "hole_polaron_binding_meV": null, "hole_polaron_mass_m_e": null, "mean_longitudinal_polar_phonon_meV": 53}, "ground_state": {"method": "r²SCAN", "program": "dft", "energy_above_hull_meV_per_atom": 39, "magnetic_order": "none"}, "notes_on_the_results": {"notes": ["ε∞ is 5.04 and ε₀ is 34.5, and 1/ε∞ − 1/ε₀, as a mean over directions, is 0.169. The longitudinal polar modes that screen most lie between 21 and 74 meV. One mean stands for them only roughly.", "Electrons, at the zone-boundary point k = (0, 0.5, 1): the conductivity mass is 0.95, and α uses ⟨√m⟩² = 1.0. Summed over the polar modes, α is 2.79, and with a mean phonon of 53 meV the length √(ħ/2mω) is 8.5 Å. The polaron is bound by 154 meV, and its mass is 1.8.", "Holes, at a point near k = (0.19, 0, 1.33): the conductivity mass is 11, and α uses ⟨√m⟩² = 11. Summed over the polar modes, α is 9.28, and with a mean phonon of 53 meV the length √(ħ/2mω) is 2.5 Å. The polaron is bound by 639 meV, and its mass is 850. The polaron's binding and mass count as no value, since so strongly coupled a carrier may well trap itself and hop, which a large polaron's model doesn't describe.", "The remaining notes are on the crystal's structure and ground state.", "Without spin–orbit coupling, a wide gap in r²SCAN of an oxide of Bi is typically within about 10% of the measured edge of absorption."]}, "run_times": {"this_property": ["r²SCAN DFPT Γ-point phonons, permittivity and Born charges with their ground state (10 atoms, 4×4×4 k-mesh, further k-points of its own for the field's response): 18 s on 16 vCPUs (Intel Xeon).", "r²SCAN single point with band energies, 2 runs (10 atoms, 4×4×4 k-mesh): 16 s (bands at 393 k-points) and 19 s (bands at 189 k-points) on 16 vCPUs (Intel Xeon).", "r²SCAN single point with band energies (10 atoms, 4×4×4 k-mesh, bands at 1 k-point): 5 s on 4 vCPUs (Intel Xeon).", "Together these used 14 vCPU-minutes."]}}